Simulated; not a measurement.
{"formula": "La2YSnN", "space_group": "P4/mmm", "property": "relaxed structure and formation energy", "method": {"name": "r²SCAN+rVV10", "program": "dft"}, "notes": ["A learned potential took the relaxation's first steps, and DFT finished it. No distortion of lower symmetry was looked for, except any that an order of spins or orbitals brings, so the crystal may be unstable against one.", "The values with spin–orbit coupling rest on a further run, with no atom moved. All the others leave it out.", "The hull is built from a list of measured and predicted phases of these elements, in the same method. Most of those were relaxed by a learned potential and then loosely by DFT, which in a few left the potential's cell as it was.", "In our tests the cohesive energies of 22 transition metals missed by 0.4 eV per atom on average, and a compound carries its elements' errors in proportion.", "The states at the Fermi level are averaged over about 0.1 eV.", "Our list of phases has no other structure of this formula, so none was compared."], "values": {"formation_energy_eV_per_atom": -1.172, "energy_above_hull_meV_per_atom": 98, "cohesive_energy_eV_per_atom": 5.39, "band_gap_eV": 0.0, "states_at_fermi_level_per_eV_per_atom": 0.67, "unenhanced_sommerfeld_coefficient_mJ_per_K2_per_mol_of_atoms": 1.59, "density_g_per_cm3": 6.64, "volume_Å3_per_atom": 24.97, "magnetic_order": "none", "formation_energy_with_spin_orbit_eV_per_atom": -1.173, "band_gap_with_spin_orbit_eV": 0.0, "states_at_fermi_level_with_spin_orbit_per_eV_per_atom": 0.67, "dimensions_of_bonding": 3, "is_polar": false, "nearest_neighbours_Å": {"Y–N": 2.41, "La–N": 2.55, "La–Sn": 3.5}, "neighbours": {"La": "2 N at 2.55 Å (180° apart), 4 Y at 3.50 Å, 4 Sn at 3.50 Å and 4 La at 3.60 Å", "Y": "2 N at 2.41 Å (180° apart), 8 La at 3.50 Å and 4 Sn at 3.60 Å", "Sn": "8 La at 3.50 Å and 4 Y at 3.60 Å [cuboctahedron]", "N": "2 Y at 2.41 Å and 4 La at 2.55 Å [NY₂La₄ octahedron]"}, "lowest_mixture_of_other_formulas": [{"formula": "La2Sn", "space_group": "Pnma", "share_of_atoms": 0.6, "formation_energy_eV_per_atom": -0.76, "structure_is_from": "Alexandria"}, {"formula": "YN", "space_group": "Fm-3m", "share_of_atoms": 0.4, "formation_energy_eV_per_atom": -2.035, "structure_is_from": "the Materials Project"}], "energy_above_that_mixture_meV_per_atom": 98}, "structure": {"cell": {"a": 5.093, "c": 4.814}, "sites": [["La", "2e", 0, 0.5, 0.5], ["Y", "1a", 0, 0, 0], ["Sn", "1c", 0.5, 0.5, 0], ["N", "1b", 0, 0, 0.5]], "relaxed_in": "r²SCAN+rVV10", "before_relaxation": {"source": "a calculated one from the Alexandria database", "space_group": "P4/mmm", "cell": {"a": 5.106, "c": 4.859}, "sites": [["La", "2e", 0, 0.5, 0.5], ["Y", "1a", 0, 0, 0], ["Sn", "1c", 0.5, 0.5, 0], ["N", "1b", 0, 0, 0.5]]}}, "notes_on_the_results": {"notes": ["The formation energy is relative to double hcp La, hcp Y (ferromagnetic in r²SCAN+rVV10, unlike the real metal; the moments lower that metal by about 40 meV per Y atom), grey Sn and N₂ molecules.", "No lower state came from starting with parallel spins."], "on_the_method": {"known_error": "On compounds with a large volume per atom in our tests, it missed measured formation enthalpies by 0.06 eV per atom and volumes by 1.7% on average. Its competing phases and elements may have used any of our builds. Put on one zero, their energies agreed within 0.13 meV per atom in nine of ten, but about one magnetic run in fifty ended in another state."}}, "run_times": {"relaxation_and_ground_state": ["The learned potential PET-MAD, first guess at the structure, which DFT may not use (5 atoms): 13 s on 4 vCPUs (AMD EPYC).", "r²SCAN+rVV10 single point, 5 runs (5 atoms): from 7 s (250 k-points, light settings) to 11 s (250 k-points, spin-polarised, light settings) on 4 vCPUs (AMD EPYC), summing to 44 s.", "r²SCAN+rVV10 relaxation (5 atoms, 288 k-points, 5 steps): 15 s on 4 vCPUs (AMD EPYC).", "r²SCAN+rVV10 relaxation (5 atoms, 686 k-points, 4 steps): 8 s on 16 vCPUs (AMD EPYC).", "r²SCAN+rVV10 single point with band energies (5 atoms, 360 k-points, bands at 183 k-points): 15 s on 4 vCPUs (AMD EPYC).", "r²SCAN+rVV10 single point with density of states (5 atoms, 128 k-points, 1,024-point k-mesh for the density of states): 11 s on 4 vCPUs (AMD EPYC).", "r²SCAN+rVV10+SOC single point with density of states (5 atoms, 128 k-points, 1,024-point k-mesh for the density of states): 18 s on 16 vCPUs (AMD EPYC).", "Together these used 13 vCPU-minutes."]}}